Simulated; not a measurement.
{"formula": "La2Au4Al3Si", "space_group": "P-4m2", "property": "orbital make-up of the electronic states", "method": {"name": "r²SCAN, with Löwdin's projections of the states", "program": "our DFT code", "known_error": "In our tests on 61 crystals, our DFT code and VASP agreed within 0.05 eV on a centre and 1 point on a share nine times in ten, but another choice of orbitals often changes a share by 10 to 60% of itself, and typically moves a centre by 0.1 eV, or by 0.3 for an early metal's d and 0.7 for a metal's p."}, "notes": ["Our DFT code projects the states on free atoms' orbitals, made orthogonal by Löwdin's method, and our own script averages over energy, so counts and shares are approximate.", "A shell's centre is the mean energy of the middle 80% of its filled states, over all its element's atoms, and its marks are the means around their 10% and 90% points. Its count includes its share of the bonds, so a formally empty shell has one too.", "Energies are from the Fermi level, and states are counted down to −12 eV, or −17 for La 5d, Al 3p and Si 3p. A shell may have gaps between its marks, so its centre is a mean and needn't be a level. Weight in a distant band can pull a mark far out, and the centre too.", "Densities of states are of both spins, and are converged to about 5%, except beside narrow peaks and in dips. Those at the Fermi level are averaged over about 0.1 eV, so beside a steep edge they take in its tail.", "The rest of the states lies in shells that aren't named, such as most elements' outer s, or in no orbital, as between the atoms. Most metals' empty p shells aren't projected on, so their neighbours' counts and shares take in part of that weight.", "The d shell of La is wide enough to take in part of the neighbours' states, so its weight in the filled states and at the Fermi level can be too high.", "The f shell of La is empty in the free atom, so its count is mixed in from other states, and its weight in the filled states and at the Fermi level depends much on the projection.", "These states are calculated without spin–orbit coupling, which would split Au 5d."], "structure": {"cell": {"a": 4.445, "c": 10.358}, "sites": [["La", "2g", 0, 0.5, 0.254], ["Au", "1a", 0, 0, 0], ["Au", "1b", 0.5, 0.5, 0], ["Au", "2g", 0, 0.5, 0.6233], ["Al", "1c", 0.5, 0.5, 0.5], ["Al", "2g", 0, 0.5, 0.8705], ["Si", "1d", 0, 0, 0.5]], "relaxed_in": "r²SCAN", "starting_structure": "a calculated one from the Alexandria database"}, "values": {"filled_shells": {"La 5d": {"electrons_per_atom": 2.3, "centre_eV": -2.37, "lower_mark_eV": -6.9, "upper_mark_eV": -0.2}, "La 4f": {"electrons_per_atom": 0.2, "centre_eV": -2.0, "lower_mark_eV": -5.9, "upper_mark_eV": -0.2}, "Au 5d": {"electrons_per_atom": 9.5, "centre_eV": -5.5, "lower_mark_eV": -6.7, "upper_mark_eV": -4.0}, "Al 3p": {"electrons_per_atom": 2.3, "centre_eV": -3.06, "lower_mark_eV": -7.0, "upper_mark_eV": -0.4}, "Si 3p": {"electrons_per_atom": 2.9, "centre_eV": -3.73, "lower_mark_eV": -7.3, "upper_mark_eV": -1.0}}, "states_at_the_fermi_level_per_eV_per_atom": 0.51, "mean_states_per_eV_per_atom_in_ranges_from_the_fermi_level": {"−1.5 to 0 eV": 0.49, "−0.3 to 0 eV": 0.54, "0 to 0.3 eV": 0.42, "0 to 1.5 eV": 0.35}, "shares_at_the_fermi_level_percent": {"La 5d": 40, "Al 3p": 27, "Au 5d": 9, "Si 3p": 5, "La 4f": 4, "the rest": 15}, "states_at_the_fermi_level_per_eV_per_atom_of_its_element": {"La 5d": 1.02, "La 4f": 0.1, "Au 5d": 0.12, "Al 3p": 0.46, "Si 3p": 0.26}}, "ground_state": {"method": "r²SCAN", "program": "our DFT code", "energy_above_hull_meV_per_atom": 40, "magnetic_order": "none"}, "notes_on_the_results": {"notes": ["Within 1.5 eV of the Fermi level the density of states, per eV and atom and averaged over about 0.1 eV, is highest (0.55) at −0.10 eV. It stays above half of that from −2.58 to +0.88 eV, which reaches beyond those 1.5 eV. Within 1.5 eV of the Fermi level it is lowest (0.25) at +1.00 eV."]}, "run_times": {"this_property": ["Our DFT code, r²SCAN single point with density of states (10 atoms, 256 k-points, 1,575-point k-mesh for the density of states): 36 s on 16 vCPUs (Intel Xeon)."]}}